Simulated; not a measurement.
{"formula": "La2Y3S4", "space_group": "C2/m", "property": "relaxed structure and formation energy", "method": {"name": "r²SCAN", "program": "dft", "known_error": "On compounds other than oxides and halides in our tests, it missed measured formation enthalpies by 0.06 eV per atom and volumes by 1.6% on average. Its competing phases and elements may have used any of our builds. Put on one zero, their energies agreed within 0.13 meV per atom in nine of ten, but about one magnetic run in fifty ended in another state."}, "notes": ["A learned potential took the relaxation's first steps, and DFT finished it. No distortion of lower symmetry was looked for, except any that an order of spins or orbitals brings, so the crystal may be unstable against one.", "The hull is built from a list of measured and predicted phases of these elements, in the same method. Most of those were relaxed by a learned potential and then loosely by DFT, which in a few left the potential's cell as it was.", "In our tests the cohesive energies of 22 transition metals missed by 0.4 eV per atom on average, and a compound carries its elements' errors in proportion.", "The states at the Fermi level are averaged over about 0.1 eV.", "A label such as Y1 counts that element's sites, in the structure's order.", "The formation energy is relative to double hcp La, hcp Y (ferromagnetic in r²SCAN, unlike the real metal; the moments lower that metal by about 40 meV per Y atom) and orthorhombic S₈.", "Our list of phases has no other structure of this formula, so none was compared."], "values": {"formation_energy_eV_per_atom": -2.043, "energy_above_hull_meV_per_atom": 51, "cohesive_energy_eV_per_atom": 5.6, "band_gap_eV": 0.0, "states_at_fermi_level_per_eV_per_atom": 0.53, "unenhanced_sommerfeld_coefficient_mJ_per_K2_per_mol_of_atoms": 1.25, "density_g_per_cm3": 5.02, "volume_Å3_per_atom": 24.72, "magnetic_order": "none", "dimensions_of_bonding": 3, "is_polar": false, "nearest_neighbours_Å": {"Y–S": 2.73, "La–S": 2.89}, "neighbours": {"La": "4 S (2 at 2.89, 1 at 2.94 and 1 at 3.00 Å) and 5 La (1 at 3.79, 2 at 3.93 and 2 at 3.98 Å)", "Y1": "6 S (2 at 2.76 and 4 at 2.78 Å) [YS₆ octahedron]", "Y2": "5 S (3 at 2.73 and 2 at 2.79 Å) [YS₅ square pyramid]", "S1": "3 Y (2 at 2.73 and 1 at 2.76 Å) and 3 La (2 at 2.89 and 1 at 2.94 Å)", "S2": "5 Y (1 at 2.73, 2 at 2.78 and 2 at 2.79 Å) and 1 La at 3.00 Å"}, "shortest_distances_of_other_pairs_Å": {"Y–Y": 3.91}, "lowest_mixture_of_other_formulas": [{"formula": "Y6S5", "space_group": "C2/m", "share_of_atoms": 0.489, "formation_energy_eV_per_atom": -2.068, "structure_is_from": "Alexandria"}, {"formula": "LaS", "space_group": "Fm-3m", "share_of_atoms": 0.444, "formation_energy_eV_per_atom": -2.435, "structure_is_from": "the Materials Project"}, {"formula": "Y", "share_of_atoms": 0.067}], "energy_above_that_mixture_meV_per_atom": 51}, "structure": {"cell": {"a": 13.026, "b": 3.931, "c": 9.852, "beta": 118.12}, "sites": [["La", "4i", 0.4004, 0, 0.5913], ["Y", "2a", 0, 0, 0], ["Y", "4i", 0.2055, 0, 0.8072], ["S", "4i", 0.1955, 0, 0.2842], ["S", "4i", 0.3954, 0, 0.0925]], "relaxed_in": "r²SCAN", "before_relaxation": {"source": "a calculated one from the Alexandria database", "space_group": "C2/m", "cell": {"a": 13.114, "b": 3.945, "c": 9.801, "beta": 118.41}, "sites": [["La", "4i", 0.4013, 0, 0.5958], ["Y", "2a", 0, 0, 0], ["Y", "4i", 0.2073, 0, 0.8095], ["S", "4i", 0.1977, 0, 0.2877], ["S", "4i", 0.3964, 0, 0.0945]]}}, "notes_on_the_results": {"notes": ["Through its 4 S, La shares edges with 2 La and 3 Y, and corners with 2 La (La–S–La 86°) and 8 Y. Through its 6 S, Y1 shares edges with 4 La and 8 Y, and corners with 2 La and 4 Y (Y–S–Y 179°). Through its 5 S, Y2 shares edges with 1 La and 7 Y, and corners with 7 La and 2 Y (Y–S–Y 179°).", "No lower state came from starting with parallel or opposed spins."]}, "run_times": {"relaxation_and_ground_state": ["The learned potential PET-MAD, first guess at the structure, which DFT may not use (9 atoms): 13 s on 4 vCPUs (AMD EPYC).", "r²SCAN single point, 3 runs (9 atoms): from 11 s (144 k-points, light settings) to 19 s (48 k-points, spin-polarised) on 4 vCPUs (AMD EPYC), summing to 41 s.", "r²SCAN single point, 9 runs: from 6 s (9 atoms, 144 k-points, spin-polarised, light settings) to 27 s (18 atoms, 80 k-points, spin-polarised, light settings) on 16 vCPUs (AMD EPYC), summing to 1.9 min.", "r²SCAN relaxation (9 atoms, 200 k-points, 5 steps): 12 s on 16 vCPUs (AMD EPYC).", "r²SCAN single point with band energies (9 atoms, 216 k-points, bands at 264 k-points): 24 s on 16 vCPUs (Intel Xeon).", "Together these used 44 vCPU-minutes."]}}